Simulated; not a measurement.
{"formula": "RaCaMgP2", "space_group": "Cmc2_1", "property": "refractive index and optical absorption", "method": {"name": "r²SCAN+rVV10 by independent particles, moved to HSE06's gap, without excitons, local fields, phonons or spin–orbit coupling", "program": "dft", "known_error": "In our tests on 54 crystals with direct gaps over 1.2 eV, it missed the refractive index measured below the gap by 3% on average, while Abbe numbers were about a quarter too high, and absorption near the edge was often only half the measured."}, "notes": ["The onsets share the error of HSE06's gap. In our tests on 150 semiconductors to which it gave 1 to 4 eV, HSE06 missed the measured gap by 0.3 eV on average, and was up to about 1 eV too narrow in ionic ones.", "Coordinates of k are in the reciprocal axes of the conventional cell.", "The remaining notes are on the crystal's structure and ground state.", "Nearly all the compounds of Ra from which the hull is built are copies of like elements' compounds, so a missing competing phase is likelier than usual."], "caution": "Some of these results are doubtful; see the notes after them.", "values": {"refractive_index_at_long_wavelengths": 2.74, "electronic_permittivity": 7.51, "refractive_index_at_589_nm": 3.2, "refractive_index_at_589_nm_by_polarisation": {"along a": 3.15, "along b": 3.27, "along c": 3.18}, "birefringence_at_long_wavelengths": 0.068, "birefringence_at_589_nm": 0.121, "abbe_number": null, "onset_of_direct_absorption_at_1_per_μm_eV": 2.03, "onset_above_band_gap_eV": 0.64, "onset_of_direct_absorption_at_10_per_μm_eV": 2.53, "direct_absorption_at_589_nm_per_μm": 1.6, "efficiency_of_an_ideal_solar_cell_0.5_μm_thick_by_direct_absorption_percent": 19.1}, "structure": {"cell": {"a": 4.375, "b": 17.716, "c": 6.992}, "sites": [["Ra", "4a", 0, 0.1982, 0], ["Ca", "4a", 0, 0.0252, 0.2863], ["Mg", "4a", 0, 0.4096, 0.1201], ["P", "4a", 0, 0.1576, 0.5283], ["P", "4a", 0, 0.4485, 0.4936]], "relaxed_in": "r²SCAN+rVV10", "starting_structure": "a guess, made by putting other elements into another crystal's structure, with its cell estimated from like compounds, by learned potentials and a fit to DFT's volumes"}, "ground_state": {"method": "r²SCAN+rVV10", "program": "dft", "energy_above_hull_meV_per_atom": 0, "magnetic_order": "none"}, "notes_on_the_results": {"notes": ["Every transition is moved up by 0.34 eV, which makes the least direct gap 1.51 eV, as in HSE06. The band gap in HSE06 is 1.39 eV, and without phonons nothing is absorbed between the two.", "The transition across r²SCAN+rVV10's least direct gap, at the zone-boundary point k = (0, 1, 0), is weak: its Kane energy 2|p|²/m is 0.23 eV, as a mean over polarisations (0.00 along a, 0.00 along b and 0.70 along c). The first transition at that point whose mean Kane energy is 1 eV or more lies 0.97 eV higher.", "Direct absorption that is under 1 per μm, but can still matter in a thick piece, begins at the least direct gap of 1.51 eV.", "Some polarisation reaches 1 per μm at 1.59 eV, and at 2.09 eV all of them do, a spread of 0.50 eV. By axis, it is first reached at 2.09 eV along a, 2.00 eV along b and 1.59 eV along c. In between, the strongest absorption falls back to 1.0 per μm, at 2.00 eV.", "Up to 9 eV, the mean ε₂, smoothed by 0.1 eV, has a peak of 12 at 4.3 eV.", "Light of 589 nm lies above the direct gap, so the index there is the real part of a complex one, which we haven't tested and which can change fast with the wavelength. The mean index rises by 0.6344 from 656 to 486 nm, for an Abbe number of 3.5, which doesn't count, since the crystal absorbs at or near those wavelengths.", "Sunlight (AM1.5G) offers 33.4 mA/cm² above the band gap of 1.39 eV, of which a film 500 nm thick on a mirror, with no reflection at its front, absorbs 19.3 by direct transitions. With only the radiative loss of a perfect absorber with that gap, a film's efficiency would be 19.1%.", "The remaining notes are on the crystal's structure and ground state.", "At its size, the gap in r²SCAN+rVV10 is typically 20 to 40% too narrow, by our tests, and can be under half the real one."]}, "run_times": {"this_property": ["HSE06 single point with band energies (10 atoms, 48 k-points, bands at 2 k-points): 36 s on 16 vCPUs (Intel Xeon).", "r²SCAN+rVV10 single point with independent-particle optics, 2 runs (10 atoms, 60 k-points): 78 s (1 k-point for the optics, 36 empty bands) and 9.3 min (69 empty bands, k·p interpolation between the k-points) on 4 vCPUs (Intel Xeon).", "Together these used 52 vCPU-minutes."]}}